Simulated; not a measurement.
{"formula": "CeHS", "space_group": "P6_3/mmc", "property": "refractive index and optical absorption", "method": {"name": "r²SCAN by independent particles, moved to HSE06's gap, without excitons, local fields, phonons or spin–orbit coupling", "program": "dft", "known_error": "We have no test on magnets, and in our tests on 54 other crystals with direct gaps over 1.2 eV, it missed the refractive index measured below the gap by 3% on average."}, "notes": ["Spin–orbit coupling, which is left out, splits a partly filled f shell, and may change the gap and this spectrum markedly.", "The onsets share the error of HSE06's gap. We have no test on such magnets, and in our tests on 44 magnetic insulators of 3d metals HSE06 missed the measured gap by 0.7 eV on average.", "The remaining notes are on the crystal's structure and ground state.", "r²SCAN leaves the 4f electron of trivalent Ce at the Fermi level, which can make an insulator a metal. A partly filled 4f shell has several states in r²SCAN, and a calculation can end in one that is up to 0.1 eV per atom above the lowest.", "Beside the open 4f shell of trivalent Ce, Eu or Yb, the gap in r²SCAN usually opens at the 4f levels, and was 4 to 8 times too narrow in our tests on five oxides.", "r²SCAN can choose the wrong magnetic order, or give one to a crystal that really has none."], "caution": "Some of these results are doubtful; see the notes after them.", "values": {"refractive_index_at_long_wavelengths": 2.49, "electronic_permittivity": 6.22, "refractive_index_at_589_nm": 2.78, "refractive_index_at_589_nm_by_polarisation": {"across c": 2.84, "along c": 2.64}, "birefringence_at_long_wavelengths": 0.089, "birefringence_at_589_nm": 0.285, "abbe_number": null, "onset_of_direct_absorption_at_1_per_μm_eV": 2.07, "onset_above_band_gap_eV": 0.01, "onset_of_direct_absorption_at_10_per_μm_eV": 2.48, "direct_absorption_at_589_nm_per_μm": 1.7, "efficiency_of_an_ideal_solar_cell_0.5_μm_thick_by_direct_absorption_percent": 19.9}, "structure": {"cell": {"a": 3.987, "c": 7.575}, "sites": [["Ce", "2c", "1/3", "2/3", 0.25], ["H", "2d", "1/3", "2/3", 0.75], ["S", "2a", 0, 0, 0]], "relaxed_in": "r²SCAN", "starting_structure": "a calculated one from the Alexandria database"}, "ground_state": {"method": "r²SCAN", "program": "dft", "energy_above_hull_meV_per_atom": 0, "magnetic_order": "ferromagnetic", "kind_of_order_is_decided_in_this_method": false}, "notes_on_the_results": {"notes": ["Every transition is moved up by 1.82 eV, which makes the least direct gap 2.06 eV, as in HSE06. That is also its band gap.", "The transition across r²SCAN's least direct gap, at Γ, is weak: its Kane energy 2|p|²/m is 0.12 eV, as a mean over polarisations (0.18 across c and 0.00 along c). The first transition at that point whose mean Kane energy is 1 eV or more lies 2.79 eV higher.", "Some polarisation reaches 1 per μm at 2.06 eV, and at 2.39 eV all of them do, a spread of 0.32 eV. By axis, it is first reached at 2.06 eV across c and 2.39 eV along c.", "Up to 9 eV, the mean ε₂, smoothed by 0.1 eV, has peaks of 3.2 at 2.7 eV, 8.4 at 5.9 eV and 12 at 8.1 eV.", "Light of 589 nm lies above the direct gap, so the index there is the real part of a complex one, which we haven't tested and which can change fast with the wavelength. The mean index rises by 0.2205 from 656 to 486 nm, for an Abbe number of 8.0, which doesn't count, since the crystal absorbs at or near those wavelengths.", "Sunlight (AM1.5G) offers 13.2 mA/cm² above the band gap of 2.06 eV, of which a film 500 nm thick on a mirror, with no reflection at its front, absorbs 12.3. With only the radiative loss of a perfect absorber with that gap, a film's efficiency would be 19.9%. That is as uncertain as the absorption near the edge.", "The shift exceeds the gap that it corrects, so the strength of the absorption near the edge is uncertain. Where that absorption is strong, the index is uncertain too, even at long wavelengths. In a magnet one shift for all transitions is crude, and those within an ion's own shell, which colour many such crystals, are missing. Its magnetic order, with its orbitals, has less symmetry than the given structure, and so adds to any difference between polarisations. Domains, or warmth, would average that part out. r²SCAN misplaces the f levels of Ce, so the transitions from or to them are unreliable.", "The order of its spins splits polarisations that the given structure makes alike, so the spread of the onsets is unsure, and the birefringence may owe something to that order.", "The remaining notes are on the crystal's structure and ground state.", "The magnetic order is undecided, since the lowest states are too close to rank with confidence.", "The gap depends on the order: in r²SCAN and on the same k-points, another state, with opposed spins and no net moment, has a gap that is 0.23 eV wider.", "A distortion to a lower symmetry strains the crystal by up to 0.4% and shifts atoms by up to 0.02 Å, which is averaged out in the structure that is given."]}, "run_times": {"this_property": ["HSE06 single point with band energies, with its SCF unconverged, 2 runs (6 atoms, 81 k-points, bands at 6 k-points, spin-polarised): 13 to 25 s each on 16 vCPUs (AMD EPYC).", "PBEsol+U single point, 3 runs (6 atoms, 32 k-points, spin-polarised): 9 to 23 s each on 4 vCPUs (Intel Xeon), summing to 42 s.", "PBEsol+U search for the lowest filling of the orbitals (6 atoms, 32 k-points, spin-polarised, light settings): 15 s on 4 vCPUs (Intel Xeon).", "HSE06 single point with band energies (6 atoms, 81 k-points, bands at 6 k-points, spin-polarised): 67 s on 16 vCPUs (AMD EPYC).", "r²SCAN single point with independent-particle optics, 2 runs (6 atoms, 400 k-points, spin-polarised): 62 s (1 k-point for the optics, 32 empty bands) and 15 min (46 empty bands, k·p interpolation between the k-points) on 4 vCPUs (Intel Xeon).", "Together these used 95 vCPU-minutes."]}}